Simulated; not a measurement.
{"material": "amorphous Hf₆₄Si₂₂Al₁₄ oxide", "family": "amorphous high-κ oxides", "design": {"base": "Hf", "second": "Al", "second_percent": 14, "third": "Si", "third_percent": 22, "fourth": null, "fourth_percent": 0, "nitrogen": 0}, "nominal_atomic_percent": {"Al": 4.78, "Hf": 21.84, "O": 65.87, "Si": 7.51}, "method": "One cell of this glass, which learned potentials quenched from the melt and DFT then relaxed. One cell's values scatter about the glass's. Springs kept the hot anions from pairing. So fast a quench leaves more disorder than a real glass has, and the composition may really crystallise or unmix. VASP then calculated the cells in r²SCAN+rVV10 at one k-point, without spin. A cell counts as relaxed if no force is over 0.15 eV/Å. A learned potential proposes how the ions follow a strain or a field, and directions in which it slides are pinned. That can leave one cell's modulus a fifth too high. The moduli are Voigt's averages, an upper bound. Neighbours are counted within 1.32 times the cation's usual distance to its three nearest anions, and their means are over the cations. The mean bond length averages each kind of bond's median. The formation energy is from the elements' crystals and molecules, whose runs had their own cutoff and k-meshes, with no correction. The electrons' responses are plain r²SCAN's. The spectrum is of independent electrons on a finer mesh, with the empty bands raised by HSE06's shift. Tauc's line is fitted where α is 30,000 to 200,000 per cm, and no gap is given where it ends well below the cells' lowest transitions. The index is at 633 nm, from ε∞ in a finite field, with that spectrum's dispersion.", "check_against_measurements": {"summary": "Against measurements on dense films and bulk glasses of oxides and oxynitrides, this method's mean error, and its root-mean-square error in a change, were: density 1% low and 5% (45 cases); Young's modulus 18% low and 21% (29 cases); index 1% high and 3% (34 cases); dielectric constant κ 3% low and 37% (76 cases); Tauc gap 13% low and 23% (31 cases, and 1 with no value). Over amorphous materials of all sorts, they were 1% high and 2% for 50 bond lengths, and 1% high and 13% for 53 coordination numbers. No formation energy or thermal conductivity was compared.", "properties": {"density": {"bar": "met", "least_change_taken_as_resolved": "12%"}, "Young's modulus": {"bar": "missed, with an error in a change of 21% (23% among films), against a bar of 11% and 64% for predicting no change", "least_change_taken_as_resolved": "26%"}, "refractive index": {"bar": "missed, with an error in a change of 4.1% among films, against a bar of 3.5% and 19% for predicting no change", "least_change_taken_as_resolved": "7%"}, "dielectric constant κ": {"bar": "missed, with an error in a change of 37% (45% among films), against a bar of 15% and 90% for predicting no change", "least_change_taken_as_resolved": "57%"}, "Tauc gap": {"bar": "missed, with an error in a change of 23%, against a bar of 9% and 39% for predicting no change", "least_change_taken_as_resolved": "26%"}, "mean bond length": {"bar": "missed, with an error in a change of 2.7% among films, against a bar of 2% and 22% for predicting no change", "least_change_taken_as_resolved": "4%"}, "mean coordination number": {"bar": "missed, with an error in a change of 13% (15% among films), against a bar of 10% and 69% for predicting no change", "least_change_taken_as_resolved": "17%"}}}, "atoms_in_the_cell": {"Al": 6, "Hf": 22, "O": 67, "Si": 7}, "density_g_per_cm3": 7.1, "youngs_modulus_gpa": 123.541, "mean_coordination": 5.714, "mean_bond_length_angstrom": 1.998, "formation_energy_ev_per_atom": -3.46, "static_dielectric_constant": 12.932, "refractive_index": 1.912, "tauc_gap_ev": 5.743, "bulk_modulus_gpa": 101.073, "shear_modulus_gpa": 47.652, "electronic_dielectric_constant": 3.569, "hse06_gap_between_levels_at_gamma_ev": 5.336, "failures": [], "structure_from_the_learned_potential": {"cubic_cell_side_angstrom": 10.827, "positions_angstrom": {"Al": [[1.783, 10.735, 4.297], [1.314, 8.805, 1.576], [1.849, 2.592, 4.031], [1.108, 7.962, 4.376], [6.238, 4.572, 10.486], [9.063, 3.332, 0.256]], "Hf": [[10.496, 1.369, 8.479], [4.409, 8.617, 3.289], [10.383, 9.543, 6.576], [8.219, 1.337, 5.985], [6.69, 2.411, 8.483], [6.607, 6.223, 2.202], [3.432, 4.946, 9.012], [3.038, 0.927, 0.199], [3.761, 8.123, 0.026], [5.137, 10.456, 8.681], [6.139, 0.533, 1.011], [2.975, 5.853, 5.442], [10.717, 0.596, 1.657], [5.228, 3.67, 5.72], [2.572, 1.488, 7.335], [4.873, 3.313, 2.65], [4.943, 0.381, 5.302], [10.129, 5.602, 2.15], [10.628, 8.834, 9.837], [2.547, 8.879, 7.383], [9.558, 8.688, 3.004], [10.673, 4.588, 8.485]], "O": [[5.714, 10.294, 2.845], [9.425, 1.884, 1.15], [7.171, 6.062, 10.732], [2.286, 1.395, 5.292], [8.548, 1.785, 8.033], [1.563, 8.106, 10.708], [4.617, 10.17, 0.156], [2.754, 3.229, 2.574], [10.272, 4.431, 6.573], [3.018, 8.424, 1.875], [3.564, 1.146, 9.139], [5.352, 7.626, 1.583], [7.633, 8.875, 3.919], [1.524, 4.066, 4.939], [8.986, 5.739, 8.631], [4.202, 6.398, 10.008], [8.591, 2.514, 4.334], [7.5, 3.353, 10.227], [4.19, 4.735, 4.243], [7.705, 10.31, 1.587], [7.352, 7.641, 6.375], [0.949, 9.5, 3.263], [0.955, 6.393, 5.426], [6.973, 3.153, 6.547], [0.898, 4.614, 1.558], [1.261, 0.039, 7.836], [8.498, 6.942, 2.365], [4.455, 1.762, 1.31], [5.942, 7.002, 4.041], [10.166, 0.767, 6.405], [3.664, 9.019, 9.04], [5.341, 3.944, 9.112], [9.193, 10.683, 3.372], [9.194, 8.711, 8.153], [1.36, 2.075, 0.691], [6.303, 0.916, 9.835], [9.267, 7.622, 10.555], [3.49, 10.346, 4.015], [2.965, 3.868, 10.724], [6.527, 9.048, 8.458], [10.017, 4.99, 4.004], [3.837, 10.484, 6.939], [1.756, 10.497, 0.947], [0.379, 7.276, 2.675], [6.606, 4.263, 3.687], [4.88, 2.18, 4.298], [0.912, 1.279, 3.308], [3.317, 7.216, 6.837], [0.708, 8.403, 8.005], [10.148, 8.36, 4.929], [8.265, 10.019, 6.398], [2.919, 7.485, 4.213], [6.946, 0.497, 4.602], [5.406, 9.11, 5.243], [1.554, 5.465, 8.716], [10.382, 9.354, 1.218], [10.16, 3.031, 9.655], [6.755, 2.189, 2.255], [10.358, 10.823, 9.897], [6.246, 0.685, 7.2], [3.958, 4.75, 6.922], [1.182, 2.747, 7.969], [9.644, 5.123, 0.127], [8.505, 4.127, 1.999], [1.479, 9.421, 5.624], [5.539, 4.685, 1.279], [4.381, 2.197, 6.705]], "Si": [[7.741, 8.863, 7.443], [6.652, 8.111, 5.01], [0.156, 4.95, 5.256], [8.695, 6.205, 10.133], [7.774, 3.188, 3.141], [7.437, 10.44, 3.261], [1.96, 3.536, 1.111]]}}, "structure_relaxed_by_dft": {"cubic_cell_side_angstrom": 10.781, "positions_angstrom": {"Al": [[1.806, 10.684, 4.234], [1.368, 8.723, 1.618], [1.804, 2.563, 3.92], [1.129, 7.918, 4.432], [5.933, 4.851, 10.319], [8.874, 3.423, 0.245]], "Hf": [[10.425, 1.423, 8.508], [4.462, 8.541, 3.315], [10.432, 9.597, 6.593], [8.175, 1.359, 5.993], [6.609, 2.469, 8.498], [6.656, 6.143, 2.209], [3.362, 5.088, 8.766], [3.021, 0.859, 0.166], [3.84, 8.019, 0.072], [5.13, 10.376, 8.61], [6.118, 0.508, 0.992], [2.903, 5.701, 5.395], [10.611, 0.623, 1.501], [5.178, 3.566, 5.615], [2.525, 1.441, 7.287], [4.814, 3.29, 2.557], [4.941, 0.357, 5.289], [10.084, 5.599, 2.121], [10.683, 8.864, 9.844], [2.622, 8.648, 7.32], [9.581, 8.66, 3.046], [10.526, 4.635, 8.477]], "O": [[5.733, 10.193, 2.82], [9.347, 2.035, 1.195], [7.104, 6.167, 10.699], [2.193, 1.394, 5.24], [8.469, 1.792, 8.051], [1.638, 8.037, 10.693], [4.617, 10.054, 0.141], [2.709, 3.222, 2.467], [10.205, 4.369, 6.552], [3.052, 8.268, 1.933], [3.554, 1.067, 9.054], [5.379, 7.57, 1.612], [7.659, 8.856, 3.93], [1.451, 4.047, 4.816], [8.875, 5.833, 8.558], [4.43, 6.274, 9.985], [8.562, 2.519, 4.304], [7.313, 3.531, 10.153], [4.128, 4.698, 4.168], [7.733, 10.318, 1.565], [7.438, 7.617, 6.397], [0.999, 9.393, 3.3], [0.919, 6.339, 5.439], [6.898, 3.095, 6.513], [0.817, 4.532, 1.485], [1.164, 0.034, 7.864], [8.51, 6.976, 2.333], [4.419, 1.713, 1.267], [6.018, 6.941, 4.057], [10.134, 0.858, 6.41], [3.702, 8.855, 8.983], [5.215, 3.996, 8.922], [9.204, 10.657, 3.354], [9.25, 8.87, 8.199], [1.376, 2.06, 0.538], [6.249, 0.932, 9.789], [9.29, 7.659, 10.485], [3.513, 10.274, 4.0], [2.947, 3.979, 10.581], [6.572, 8.986, 8.477], [9.886, 5.007, 3.983], [3.793, 10.347, 6.905], [1.799, 10.399, 0.99], [0.439, 7.201, 2.708], [6.512, 4.183, 3.707], [4.804, 2.124, 4.202], [0.947, 1.225, 3.161], [3.284, 6.8, 7.132], [0.791, 8.352, 8.001], [10.15, 8.344, 4.978], [8.278, 10.004, 6.364], [2.967, 7.486, 4.419], [6.93, 0.522, 4.568], [5.438, 9.033, 5.27], [1.435, 5.501, 8.784], [10.395, 9.283, 1.241], [10.018, 3.086, 9.632], [6.718, 2.176, 2.207], [10.383, 0.121, 10.056], [6.229, 0.615, 7.161], [3.731, 4.446, 6.784], [1.176, 2.734, 7.986], [9.534, 5.17, 0.102], [8.334, 4.241, 1.996], [1.536, 9.389, 5.649], [5.483, 4.706, 1.269], [4.365, 2.034, 6.59]], "Si": [[7.791, 8.872, 7.452], [6.713, 8.061, 5.03], [0.085, 4.914, 5.219], [8.609, 6.284, 10.078], [7.719, 3.168, 3.117], [7.455, 10.412, 3.248], [1.946, 3.542, 0.975]]}}, "run_times": ["melt and quench on the learned potential PET-MAD-S 1.6, 3 runs (100 atoms): 4,158 to 5,139 s each on 4 vCPUs (Intel Xeon).", "r²SCAN+rVV10 relaxation in VASP, 6 runs (100 to 102 atoms): 270 to 1,164 s each on 16 vCPUs (AMD EPYC, Intel Xeon).", "r²SCAN response to a field in VASP, 4 runs (100 to 102 atoms): 669 to 1,671 s each on 16 vCPUs (AMD EPYC, Intel Xeon).", "r²SCAN+rVV10 force constants in VASP, 4 runs (100 to 102 atoms): 556 to 889 s each on 16 vCPUs (AMD EPYC).", "r²SCAN+rVV10 elastic constants in VASP, 6 runs (100 to 102 atoms): 739 to 1,478 s each on 16 vCPUs (AMD EPYC, Intel Xeon).", "HSE06 levels in VASP, 4 runs (100 to 102 atoms): 163 to 313 s each on 16 vCPUs (AMD EPYC, Intel Xeon).", "r²SCAN optical spectrum in VASP, 4 runs (100 to 102 atoms): 662 to 1,023 s each on 16 vCPUs (AMD EPYC, Intel Xeon).", "melt and quench on the learned potential PET-MAD-S 1.6 (with VASP's single points, to correct its pressure), 3 runs (100 to 102 atoms): 6,380 to 8,409 s each on 4 vCPUs (AMD EPYC)."]}